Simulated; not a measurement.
{"formula": "Sr2Pt7ZnP3", "space_group": "I-4m2", "property": "electric field gradients and quadrupole couplings", "method": {"name": "r²SCAN", "program": "dft", "known_error": "In our tests on 74 crystals, 83 quadrupole couplings of various elements lay typically 10% from the measured ones, and within 25% four times in five, though small ones can be far off."}, "notes": ["The gradients are for atoms at rest. Vzz is the tensor's principal value of largest size. A coupling is the size of eQVzz/h, for the isotope's tabulated quadrupole moment Q (Stone, IAEA, INDC(NDS)-0833, 2021). A site's number counts its element's sites in the structure's order.", "Spin–orbit coupling is left out, which can move the gradients at and beside Pt. In our tests it moved some heavy elements' by next to nothing, and Bi's in Bi₂Se₃ by over half."], "caution": "Some of these results are doubtful; see the notes after them.", "values": {"sites": {"Sr": {"Vzz_1e21_V_per_m2": 1.98, "asymmetry": 0.23, "isotope": "87Sr", "quadrupole_coupling_size_MHz": 14.6, "highest_NQR_line_MHz": 2.42}, "Pt1": {"Vzz_1e21_V_per_m2": null}, "Pt2": {"Vzz_1e21_V_per_m2": null}, "Pt3": {"Vzz_1e21_V_per_m2": null}, "Pt4": {"Vzz_1e21_V_per_m2": null}, "Zn": {"Vzz_1e21_V_per_m2": -0.13, "asymmetry": 0.0, "Vzz_axis": "along c", "isotope": "67Zn", "quadrupole_coupling_size_MHz": 0.381, "highest_NQR_line_MHz": 0.114}, "P1": {"Vzz_1e21_V_per_m2": 2.14, "asymmetry": 0.0}, "P2": {"Vzz_1e21_V_per_m2": 0.48, "asymmetry": 0.38}}}, "structure": {"cell": {"a": 4.092, "c": 26.932}, "sites": [["Sr", "4e", 0, 0, 0.3358], ["Pt", "2a", 0, 0, 0], ["Pt", "4e", 0, 0, 0.2065], ["Pt", "4f", 0, 0.5, 0.0703], ["Pt", "4f", 0, 0.5, 0.5716], ["Zn", "2b", 0, 0, 0.5], ["P", "2c", 0, 0.5, 0.25], ["P", "4e", 0, 0, 0.1192]], "relaxed_in": "r²SCAN", "starting_structure": "a calculated one, made by putting other elements into a structure from the Materials Project or the Crystallography Open Database and relaxing it with the learned potential PET-OMat"}, "ground_state": {"method": "r²SCAN", "program": "dft", "energy_above_hull_meV_per_atom": 8, "magnetic_order": "none"}, "notes_on_the_results": {"notes": ["In 10²¹ V/m², Vzz comes out as −4.05 (asymmetry 0.00) at Pt1, +43.4 (asymmetry 0.52) at Pt2, −4.11 (asymmetry 0.87) at Pt3 and −5.29 (asymmetry 0.00) at Pt4. That isn't given as a value, since it's what is left of large parts that cancel, on which our codes have disagreed.", "At Sr, P1 and P2, a coarser mesh of k-points may change the gradient by up to a quarter, or by 0.04 × 10²¹ V/m² where it is small.", "Where the asymmetry is near 1, Vzz's sign and axis say little."]}, "run_times": {"this_property": ["r²SCAN single point with electric field gradients (13 atoms, 1,024 k-points): 29 s on 16 vCPUs (AMD EPYC).", "r²SCAN single point with electric field gradients (13 atoms, 400 k-points): 37 s on 4 vCPUs (AMD EPYC).", "Together these used 10 vCPU-minutes."]}}